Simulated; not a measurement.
{"formula": "Zn4TeSe2S", "space_group": "I-42m", "property": "infrared spectrum", "method": {"name": "r²SCAN, from the harmonic vibrations at Γ and the Born charges", "program": "dft", "known_error": "In our tests of r²SCAN on 200 measured infrared and Raman lines of 41 crystals, half of the frequencies were within 1.6% and nine in ten within 7%, soft ones worst, but no intensity was compared with a measurement."}, "notes": ["By symmetry, the optical modes are 2A1 + 2B1, seen in Raman spectra alone; 4B2 + 6E, seen in both Raman and infrared spectra; and A2, seen in neither.", "Only a few kinds of bond are examined in naming a mode's motion, so it may also stretch others.", "The lines are at their harmonic, transverse frequencies. Stability away from Γ wasn't calculated. Intensities are areas, averaged over directions and for a mole of the formula as it's written. A relative one has the largest as 100, and is null where symmetry forbids the line. Brackets give the direction of the field that is absorbed. Only the main shares of the kinetic energy are given.", "The values leave out spin–orbit coupling.", "The remaining notes are on the crystal's structure and ground state.", "The gap in r²SCAN is typically 20 to 30% too narrow, by our tests.", "With spin–orbit coupling a gap in r²SCAN is usually too narrow, so it needn't be nearer the real one than the gap without."], "values": {"infrared_active_lines": 10, "strongest_line_cm-1": 199, "its_intensity_km_per_mol": 518, "total_intensity_km_per_mol": 1665, "highest_polar_longitudinal_frequency_cm-1": 312, "lines": [{"frequency_cm-1": 71, "symmetry": "E (⊥ c)", "relative_intensity": 0, "raman_active": true, "kinetic_energy": "Zn 58%, Te 23%, Se 17%"}, {"frequency_cm-1": 88, "symmetry": "E (⊥ c)", "relative_intensity": 0, "raman_active": true, "kinetic_energy": "Zn 76%, Se 16%"}, {"frequency_cm-1": 94, "symmetry": "B1", "relative_intensity": null, "raman_active": true, "kinetic_energy": "Zn 64%, Se 36%"}, {"frequency_cm-1": 96, "symmetry": "B2 (∥ c)", "relative_intensity": 0, "raman_active": true, "kinetic_energy": "Zn 58%, Te 33%"}, {"frequency_cm-1": 174, "symmetry": "A2", "relative_intensity": null, "raman_active": false, "kinetic_energy": "Zn 100%", "motion": "stretches Zn–Se"}, {"frequency_cm-1": 175, "symmetry": "E (⊥ c)", "relative_intensity": 19, "raman_active": true, "kinetic_energy": "Te 42%, Zn 31%, Se 24%"}, {"frequency_cm-1": 179, "symmetry": "A1", "relative_intensity": null, "raman_active": true, "kinetic_energy": "Zn 100%"}, {"frequency_cm-1": 182, "symmetry": "B2 (∥ c)", "relative_intensity": 10, "raman_active": true, "kinetic_energy": "Zn 49%, Te 45%"}, {"frequency_cm-1": 197, "symmetry": "B2 (∥ c)", "relative_intensity": 52, "raman_active": true, "kinetic_energy": "Se 64%, Zn 35%", "motion": "stretches Zn–Se"}, {"frequency_cm-1": 198, "symmetry": "A1", "relative_intensity": null, "raman_active": true, "kinetic_energy": "Zn 100%"}, {"frequency_cm-1": 199, "symmetry": "E (⊥ c)", "relative_intensity": 100, "raman_active": true, "kinetic_energy": "Se 55%, Zn 41%", "motion": "stretches Zn–Se"}, {"frequency_cm-1": 201, "symmetry": "E (⊥ c)", "relative_intensity": 17, "raman_active": true, "kinetic_energy": "Se 58%, Zn 33%", "motion": "stretches Zn–Se"}, {"frequency_cm-1": 205, "symmetry": "B1", "relative_intensity": null, "raman_active": true, "kinetic_energy": "Se 64%, Zn 36%", "motion": "stretches Zn–Se"}, {"frequency_cm-1": 290, "symmetry": "E (⊥ c)", "relative_intensity": 77, "raman_active": true, "kinetic_energy": "S 82%, Zn 15%", "motion": "stretches Zn–S"}, {"frequency_cm-1": 291, "symmetry": "B2 (∥ c)", "relative_intensity": 45, "raman_active": true, "kinetic_energy": "S 87%", "motion": "stretches Zn–S"}]}, "structure": {"cell": {"a": 5.711, "c": 11.396}, "sites": [["Zn", "8i", 0.2302, 0.2302, 0.3737], ["Te", "2a", 0, 0, 0], ["Se", "4d", 0, 0.5, 0.25], ["S", "2b", 0, 0, 0.5]], "relaxed_in": "r²SCAN", "starting_structure": "a calculated one from the Alexandria database"}, "ground_state": {"method": "r²SCAN", "program": "dft", "energy_above_hull_meV_per_atom": 22, "magnetic_order": "none"}, "notes_on_the_results": {"notes": ["The Born charges, as means over directions and each element's atoms, are 2.06 for Zn, −1.64 for Te, −2.10 for Se and −2.38 for S."]}, "run_times": {"this_property": ["r²SCAN DFPT Γ-point phonons, permittivity and Born charges with their ground state (8 atoms, 75 k-points, 7×7×7 k-mesh for the density and further k-points of its own for the field's response): 44 s on 16 vCPUs (AMD EPYC)."]}}